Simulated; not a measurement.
{"formula": "La6PtAg5", "space_group": "Cmmm", "property": "electric field gradients and quadrupole couplings", "method": {"name": "r²SCAN", "program": "dft", "known_error": "These runs use's own PAW data, which differ from the ground state's."}, "notes": ["The gradients are for atoms at rest. Vzz is the tensor's principal value of largest size. A coupling is the size of eQVzz/h, for the isotope's tabulated quadrupole moment Q (Stone, IAEA, INDC(NDS)-0833, 2021). A site's number counts its element's sites in the structure's order.", "Spin–orbit coupling is left out, which can move the gradients at and beside Pt. In our tests it moved some heavy elements' by next to nothing, and Bi's in Bi₂Se₃ by over half.", "We haven't compared a gradient at Pt with measurement, so the known error doesn't cover it."], "caution": "Some of these results are doubtful; see the notes after them.", "structure": {"cell": {"a": 5.321, "b": 16.096, "c": 7.598}, "sites": [["La", "4k", 0, 0, 0.2346], ["La", "8n", 0, 0.3423, 0.2446], ["Pt", "2b", 0.5, 0, 0], ["Ag", "2c", 0.5, 0, 0.5], ["Ag", "4i", 0, 0.1815, 0], ["Ag", "4j", 0, 0.171, 0.5]], "relaxed_in": "r²SCAN", "starting_structure": "a calculated one from the Alexandria database"}, "values": {"sites": {"La1": {"Vzz_1e21_V_per_m2": 3.97, "asymmetry": 0.13, "isotope": "139La", "quadrupole_coupling_size_MHz": 19.8, "highest_NQR_line_MHz": 4.23}, "La2": {"Vzz_1e21_V_per_m2": -1.94, "asymmetry": 0.39, "isotope": "139La", "quadrupole_coupling_size_MHz": 9.64, "highest_NQR_line_MHz": 2.03}, "Pt": {"Vzz_1e21_V_per_m2": 4.24, "asymmetry": 0.83, "Vzz_axis": "along b"}, "Ag1": {"Vzz_1e21_V_per_m2": -4.0, "asymmetry": 0.13}, "Ag2": {"Vzz_1e21_V_per_m2": -0.51, "asymmetry": 0.82}, "Ag3": {"Vzz_1e21_V_per_m2": 1.92, "asymmetry": 0.46}}}, "ground_state": {"method": "r²SCAN", "program": "dft", "energy_above_hull_meV_per_atom": 24, "magnetic_order": "none"}, "notes_on_the_results": {"notes": ["By Löwdin's projections in the DFT code, Pt's d orbitals hold 8.96 electrons, and dxy + dx²−y² − (dxz + dyz)/2 − dz² is +0.01, with z along the axis of Vzz. These counts move charge from anions to cations, so they compare only between sites with like neighbours, and to about 0.03 electron. A positive imbalance makes Vzz more positive, but uneven p orbitals, which aren't counted, often outweigh it.", "The gradient at Pt is what is left of large parts that cancel.", "At La1, La2, Ag1, Ag2 and Ag3, a coarser mesh of k-points may change the gradient by up to a quarter, or by 0.04 × 10²¹ V/m² where it is small.", "Where the asymmetry is near 1, Vzz's sign and axis say little."]}, "run_times": {"this_property": ["r²SCAN single point with electric field gradients (12 atoms, 560 k-points): 4.1 min on 4 vCPUs (Intel Xeon).", "r²SCAN single point with electric field gradients on a coarser k-mesh as a check (12 atoms, 320 k-points): 2.1 min on 4 vCPUs (Intel Xeon).", "r²SCAN single point (12 atoms, 320 k-points): 26 s on 16 vCPUs (AMD EPYC).", "Together these used 32 vCPU-minutes."]}}